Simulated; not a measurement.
{"material": "amorphous Mg₀.₆P₀.₄O₁.₆ on monolayer WS₂", "family": "amorphous insulators on monolayer channels", "design": {"channel": "WS2", "host": "Mg", "guest": "P", "share": 0.4, "nitrogen": 0}, "what": "one periodic stack of amorphous Mg₀.₆P₀.₄O₁.₆ and monolayer WS₂, with two interfaces", "formula": "Mg30W12H8O84P20S24", "method": "A stack is periodic, with one perfect trigonal prismatic sheet of 12 formula units between the two faces of a film of the insulator. The film was melted and quenched alone by the learned potential PET-MAD, with every mass set to 25 u, and four hydrogens on each face, which extra anions balance (two H₂O in an oxide). Restraints kept it within 21 Å, the anions apart, and each hydrogen on an anion near its face. That potential, with D3's dispersion, laid the sheet on the film and set the stack's height. Then r²SCAN+rVV10 relaxed its atoms for up to about eight steps at Γ, and r²SCAN at one other k-point lined up the sheet and the film's middle by the potentials at their atoms. The insulator's edges are medians over 6 cells of the glass alone, which PET-MAD quenched and r²SCAN relaxed. They are from PBE0 with 1/ε∞ of exact exchange, in one snapshot of PET-MAD's zero-point and 300 K vibrations. The sheet is cut from the 2H crystal, as r²SCAN+rVV10 relaxes that. Its edges are the free sheet's in HSE06, each moved as spin–orbit coupling moves r²SCAN's. The code is our DFT code, but for the crystal, the spin–orbit shifts and the glass's ε∞, which are VASP's.", "check_against_measurements": {"summary": "This method failed its check, against 20 barriers for holes by photoemission on MoS₂ and WS₂ of one or more layers. A change of insulator was 1.31 eV off (root mean square), where 0.5 was allowed and predicting no change gives 1.28. The values were 1.0 eV off, and the worst, one each of TiO₂ and ZnO, 2.5 eV. Three changes of channel on silica were 0.95 eV off, against 0.57. Six conduction edges by internal photoemission were from 0.4 eV too low to 1.4 eV too high. These figures are from before hydrogen was tethered to the anions in the melt. The channel's gap, which the barrier for electrons subtracts, is unchecked, as are the density, the permittivity and the bonds.", "properties": {}}, "caveats": ["The barriers rest on the dipoles of the film's faces, which the potential and the assumed amount of hydrogen set, and the standard errors leave that out. The potential feels no long-range field, and nothing keeps a film unpolarised. So a stack's barriers are for the film's middle, between faces whose own can differ by 2 eV. An insulator that is grown on a sheet may meet it quite differently, and its screening of the sheet's gap isn't included.", "A stack has a gap if r²SCAN gives it over 0.3 eV at its one k-point. The others are averaged in, and the mean is unsound if they are the majority.", "By our own rule, a cell is partly crystallised if its cations' strongest Bragg peak is over half a perfect crystal's. Glassy ones have 0.15 to 0.4 of it, and some lie between.", "The hybrid's gaps of these glasses can miss those of real films by about 2 eV either way. Silica's is 9.9 eV against a measured 8.9 (Afanas'ev and Stesmans, 2000).", "The quick quench leaves defects in some films, such as molecules of water, or silicon with under four anions."], "this_stack": {"electron_barrier_ev": 2.991, "hole_barrier_ev": 3.325, "r2scan_gap_at_one_k_point_ev": 2.431}, "mean_of_all_stacks": {"electron_barrier_ev": 3.251, "hole_barrier_ev": 3.06, "percent_with_a_gap": 62.5}, "partly_crystallised": false, "strongest_bragg_peak_of_the_cations": 0.312, "closest_pair_across_without_hydrogen": {"atoms": "S–O", "angstrom": 2.89}, "hydrogens_on_no_anion": 0, "oxygens_with_two_or_more_hydrogens": 1, "quench_ps": 15.0, "structure_from_learned_potential": {"lattice_angstrom": [[10.97, 0.0, 0.0], [-5.485, 9.5, 0.0], [0.0, 0.0, 25.928]], "sites_fractional": [["W", 0.1617, 0.6561, 0.0601], ["S", 0.8273, 0.3223, 0.9993], ["S", 0.8279, 0.3233, 0.1195], ["W", 0.3271, 0.9881, 0.0606], ["S", 0.9959, 0.6568, 0.9992], ["S", 0.9941, 0.656, 0.1195], ["W", 0.1604, 0.1553, 0.0597], ["S", 0.8282, 0.822, 0.999], ["S", 0.8276, 0.8235, 0.1183], ["W", 0.3275, 0.489, 0.0593], ["S", 0.9947, 0.156, 0.9988], ["S", 0.9938, 0.156, 0.1195], ["W", 0.4947, 0.8215, 0.0603], ["S", 0.1611, 0.4904, 0.9993], ["S", 0.1611, 0.489, 0.1199], ["W", 0.4941, 0.3218, 0.0588], ["S", 0.1621, 0.9892, 0.9998], ["S", 0.1603, 0.989, 0.1203], ["W", 0.6604, 0.6544, 0.059], ["S", 0.3261, 0.3216, 0.9991], ["S", 0.3287, 0.3226, 0.1194], ["W", 0.8276, 0.9899, 0.059], ["S", 0.4944, 0.6557, 0.9991], ["S", 0.4952, 0.6544, 0.1198], ["W", 0.6613, 0.1555, 0.0597], ["S", 0.329, 0.8222, 0.0009], ["S", 0.3277, 0.8222, 0.121], ["W", 0.8279, 0.4893, 0.0592], ["S", 0.4927, 0.1524, 0.0005], ["S", 0.4951, 0.1571, 0.1199], ["W", 0.9955, 0.823, 0.0594], ["S", 0.6617, 0.4884, 0.9988], ["S", 0.66, 0.4877, 0.1188], ["W", 0.9947, 0.3226, 0.0593], ["S", 0.6595, 0.9885, 0.9994], ["S", 0.6619, 0.9899, 0.1199], ["O", 0.3612, 0.7136, 0.7617], ["O", 0.2548, 0.5682, 0.5525], ["O", 0.9096, 0.3177, 0.8253], ["Mg", 0.7004, 0.1168, 0.7389], ["Mg", 0.1215, 0.4256, 0.6922], ["O", 0.761, 0.5222, 0.3731], ["P", 0.1037, 0.7646, 0.4701], ["O", 0.7528, 0.2182, 0.5973], ["O", 0.5742, 0.0519, 0.7997], ["Mg", 0.9501, 0.6139, 0.6991], ["O", 0.354, 0.1841, 0.4789], ["Mg", 0.4308, 0.4702, 0.6439], ["O", 0.4899, 0.4123, 0.8932], ["O", 0.4335, 0.9178, 0.3361], ["Mg", 0.3688, 0.4908, 0.3464], ["O", 0.2729, 0.9036, 0.9066], ["O", 0.3686, 0.6648, 0.3544], ["P", 0.8088, 0.9238, 0.761], ["O", 0.7623, 0.3218, 0.7588], ["O", 0.3757, 0.3686, 0.7085], ["O", 0.8039, 0.6582, 0.2128], ["O", 0.9632, 0.6546, 0.2826], ["Mg", 0.8635, 0.7433, 0.3778], ["O", 0.7643, 0.0968, 0.4834], ["O", 0.7227, 0.7555, 0.4201], ["P", 0.6452, 0.6731, 0.4676], ["Mg", 0.4133, 0.1239, 0.5514], ["Mg", 0.6037, 0.7386, 0.5874], ["Mg", 0.099, 0.9107, 0.6817], ["O", 0.4804, 0.6031, 0.4682], ["O", 0.9469, 0.7457, 0.6468], ["Mg", 0.6004, 0.0115, 0.5975], ["O", 0.9701, 0.691, 0.4367], ["P", 0.6215, 0.4523, 0.5816], ["O", 0.1256, 0.1207, 0.4349], ["O", 0.2699, 0.9394, 0.8118], ["P", 0.4513, 0.0334, 0.6774], ["O", 0.295, 0.5616, 0.6503], ["O", 0.6059, 0.2763, 0.3379], ["P", 0.2532, 0.0861, 0.4383], ["O", 0.6478, 0.8365, 0.7619], ["O", 0.219, 0.3478, 0.4859], ["O", 0.2158, 0.3529, 0.3882], ["O", 0.8212, 0.3352, 0.444], ["O", 0.5376, 0.0513, 0.5277], ["O", 0.0848, 0.0735, 0.648], ["O", 0.8802, 0.8703, 0.7978], ["P", 0.1462, 0.2755, 0.4362], ["Mg", 0.5165, 0.8563, 0.8099], ["O", 0.2488, 0.2978, 0.5975], ["Mg", 0.6634, 0.3872, 0.7054], ["O", 0.3035, 0.9406, 0.6999], ["Mg", 0.6866, 0.2274, 0.837], ["Mg", 0.9771, 0.6612, 0.5879], ["O", 0.5825, 0.6742, 0.6597], ["O", 0.1629, 0.6763, 0.6188], ["Mg", 0.2939, 0.5882, 0.8273], ["Mg", 0.1242, 0.3565, 0.5581], ["O", 0.6547, 0.5364, 0.4726], ["Mg", 0.7657, 0.7067, 0.6799], ["O", 0.2872, 0.4612, 0.2733], ["Mg", 0.8901, 0.6928, 0.7931], ["O", 0.2433, 0.1413, 0.7592], ["O", 0.0435, 0.8148, 0.8553], ["O", 0.5242, 0.1709, 0.7097], ["P", 0.5115, 0.291, 0.8795], ["O", 0.7089, 0.772, 0.5154], ["O", 0.776, 0.5387, 0.5694], ["Mg", 0.7995, 0.4998, 0.4457], ["O", 0.4657, 0.7193, 0.8629], ["Mg", 0.8862, 0.0439, 0.6479], ["O", 0.5875, 0.4129, 0.6388], ["O", 0.3136, 0.0973, 0.3863], ["P", 0.3399, 0.7654, 0.3254], ["O", 0.0235, 0.1161, 0.5603], ["O", 0.0253, 0.4939, 0.747], ["O", 0.3244, 0.3767, 0.8028], ["Mg", 0.281, 0.3078, 0.8752], ["O", 0.4525, 0.0617, 0.6204], ["O", 0.1711, 0.4085, 0.8667], ["P", 0.8825, 0.2608, 0.4721], ["O", 0.7053, 0.4824, 0.2795], ["O", 0.5449, 0.9639, 0.6852], ["P", 0.283, 0.6509, 0.6044], ["O", 0.1929, 0.8769, 0.261], ["O", 0.1778, 0.7203, 0.3352], ["P", 0.5838, 0.0204, 0.4763], ["O", 0.7718, 0.5813, 0.7308], ["O", 0.8496, 0.4213, 0.661], ["O", 0.0512, 0.8564, 0.3451], ["P", 0.1044, 0.7966, 0.3051], ["O", 0.3424, 0.7352, 0.265], ["Mg", 0.2254, 0.7792, 0.7604], ["O", 0.8413, 0.1869, 0.6813], ["O", 0.1722, 0.9325, 0.459], ["Mg", 0.3578, 0.6855, 0.484], ["P", 0.1916, 0.8319, 0.8588], ["O", 0.8852, 0.527, 0.8195], ["Mg", 0.4208, 0.1069, 0.7796], ["O", 0.5439, 0.3231, 0.5465], ["Mg", 0.4933, 0.7502, 0.7041], ["O", 0.0656, 0.7513, 0.5258], ["O", 0.9851, 0.2353, 0.4346], ["O", 0.1307, 0.2919, 0.741], ["Mg", 0.0998, 0.9752, 0.8036], ["O", 0.9614, 0.3295, 0.5195], ["O", 0.4322, 0.7801, 0.5966], ["O", 0.1902, 0.6981, 0.8407], ["O", 0.5149, 0.4478, 0.3434], ["O", 0.0559, 0.7879, 0.7444], ["Mg", 0.0282, 0.2376, 0.8111], ["O", 0.0178, 0.355, 0.6242], ["P", 0.1508, 0.1355, 0.5945], ["Mg", 0.4832, 0.095, 0.3659], ["O", 0.6304, 0.2761, 0.9032], ["P", 0.6386, 0.4256, 0.3374], ["O", 0.8522, 0.0762, 0.7746], ["O", 0.3569, 0.1631, 0.8949], ["O", 0.5326, 0.5285, 0.5698], ["O", 0.214, 0.7257, 0.4571], ["O", 0.5632, 0.0921, 0.4315], ["O", 0.7371, 0.944, 0.5962], ["P", 0.8154, 0.6418, 0.2717], ["O", 0.2221, 0.0594, 0.5738], ["Mg", 0.8335, 0.9763, 0.5314], ["O", 0.0945, 0.1249, 0.8512], ["Mg", 0.444, 0.4053, 0.5002], ["O", 0.7892, 0.7365, 0.3047], ["P", 0.2744, 0.2961, 0.7522], ["O", 0.8546, 0.9124, 0.7054], ["O", 0.534, 0.8668, 0.4723], ["P", 0.9023, 0.4233, 0.7874], ["P", 0.8596, 0.2965, 0.6384], ["O", 0.5275, 0.2751, 0.8208], ["H", 0.3051, 0.7882, 0.2465], ["H", 0.1965, 0.3855, 0.2631], ["H", 0.295, 0.5483, 0.2601], ["H", 0.8377, 0.7525, 0.1992], ["H", 0.0346, 0.0677, 0.8789], ["H", 0.4867, 0.7152, 0.8985], ["H", 0.1142, 0.421, 0.8921], ["H", 0.3313, 0.0588, 0.9001]]}, "structure_after_r2scan": {"lattice_angstrom": [[10.97, 0.0, 0.0], [-5.485, 9.5, 0.0], [0.0, 0.0, 25.928]], "sites_fractional": [["W", 0.131, 0.6285, 0.0587], ["S", 0.7985, 0.2956, 0.9979], ["S", 0.7976, 0.2952, 0.1189], ["W", 0.2974, 0.9615, 0.0584], ["S", 0.9649, 0.6284, 0.9976], ["S", 0.9646, 0.629, 0.1187], ["W", 0.1303, 0.1279, 0.058], ["S", 0.7972, 0.7949, 0.9976], ["S", 0.7984, 0.7975, 0.1176], ["W", 0.2979, 0.4623, 0.0581], ["S", 0.9645, 0.1293, 0.9971], ["S", 0.9642, 0.1283, 0.1186], ["W", 0.4644, 0.7949, 0.0586], ["S", 0.131, 0.4624, 0.9979], ["S", 0.1313, 0.4616, 0.119], ["W", 0.4648, 0.2953, 0.0578], ["S", 0.1313, 0.9618, 0.9974], ["S", 0.1307, 0.9618, 0.1188], ["W", 0.6305, 0.6278, 0.0584], ["S", 0.2967, 0.2952, 0.9974], ["S", 0.2976, 0.2948, 0.1183], ["W", 0.7975, 0.9631, 0.0577], ["S", 0.4646, 0.6287, 0.9977], ["S", 0.4641, 0.628, 0.1191], ["W", 0.6308, 0.1287, 0.0581], ["S", 0.2978, 0.7938, 0.9986], ["S", 0.2978, 0.7954, 0.1193], ["W", 0.7978, 0.4621, 0.0584], ["S", 0.4637, 0.1275, 0.998], ["S", 0.4644, 0.129, 0.1187], ["W", 0.9651, 0.7955, 0.0579], ["S", 0.6324, 0.4632, 0.998], ["S", 0.63, 0.4605, 0.1187], ["W", 0.9645, 0.2952, 0.0584], ["S", 0.6297, 0.9617, 0.9974], ["S", 0.6314, 0.9626, 0.1186], ["O", 0.3711, 0.7317, 0.7618], ["O", 0.2649, 0.5754, 0.5528], ["O", 0.9132, 0.3309, 0.8213], ["Mg", 0.7097, 0.1435, 0.7422], ["Mg", 0.1273, 0.4389, 0.6902], ["O", 0.7578, 0.515, 0.3769], ["P", 0.1023, 0.7572, 0.4732], ["O", 0.7703, 0.2383, 0.5944], ["O", 0.5933, 0.0793, 0.8071], ["Mg", 0.9452, 0.6188, 0.7001], ["O", 0.3458, 0.1741, 0.4863], ["Mg", 0.4493, 0.4876, 0.6471], ["O", 0.4976, 0.4366, 0.8929], ["O", 0.4235, 0.9103, 0.3357], ["Mg", 0.3625, 0.4822, 0.3425], ["O", 0.2979, 0.9285, 0.9027], ["O", 0.3594, 0.6552, 0.3491], ["P", 0.8193, 0.9431, 0.7618], ["O", 0.7795, 0.3531, 0.7514], ["O", 0.4147, 0.3867, 0.713], ["O", 0.7796, 0.6379, 0.214], ["O", 0.956, 0.6512, 0.2795], ["Mg", 0.8585, 0.7355, 0.3789], ["O", 0.7746, 0.1026, 0.4867], ["O", 0.7237, 0.7546, 0.4222], ["P", 0.6468, 0.6746, 0.4702], ["Mg", 0.4185, 0.1266, 0.5559], ["Mg", 0.6141, 0.7515, 0.5892], ["Mg", 0.1116, 0.9124, 0.6721], ["O", 0.4832, 0.6098, 0.4723], ["O", 0.9478, 0.746, 0.6445], ["Mg", 0.6199, 0.0337, 0.5991], ["O", 0.9715, 0.6876, 0.4383], ["P", 0.6293, 0.4566, 0.5839], ["O", 0.1246, 0.1182, 0.4379], ["O", 0.2846, 0.9417, 0.8076], ["P", 0.4615, 0.0471, 0.6808], ["O", 0.3038, 0.5587, 0.6487], ["O", 0.5944, 0.2677, 0.343], ["P", 0.2437, 0.0735, 0.4466], ["O", 0.6588, 0.8556, 0.7667], ["O", 0.2275, 0.3522, 0.4847], ["O", 0.2184, 0.344, 0.3871], ["O", 0.8267, 0.3386, 0.4479], ["O", 0.5477, 0.0623, 0.5297], ["O", 0.0859, 0.0811, 0.6476], ["O", 0.8951, 0.8921, 0.7977], ["P", 0.1504, 0.2746, 0.4362], ["Mg", 0.5238, 0.877, 0.8124], ["O", 0.2633, 0.2922, 0.5931], ["Mg", 0.63, 0.4016, 0.7192], ["O", 0.3077, 0.944, 0.6942], ["Mg", 0.7092, 0.2523, 0.8454], ["Mg", 0.9754, 0.6357, 0.5924], ["O", 0.5929, 0.6902, 0.6619], ["O", 0.1786, 0.6835, 0.6218], ["Mg", 0.3086, 0.5986, 0.8248], ["Mg", 0.1419, 0.3601, 0.5571], ["O", 0.6508, 0.5349, 0.4749], ["Mg", 0.7776, 0.7254, 0.6802], ["O", 0.2955, 0.4617, 0.2684], ["Mg", 0.896, 0.7098, 0.7927], ["O", 0.2686, 0.1676, 0.7648], ["O", 0.0631, 0.836, 0.8546], ["O", 0.5208, 0.1762, 0.7173], ["P", 0.5254, 0.3209, 0.8755], ["O", 0.7165, 0.7745, 0.5177], ["O", 0.7799, 0.5349, 0.5664], ["Mg", 0.7993, 0.4998, 0.4512], ["O", 0.4761, 0.731, 0.863], ["Mg", 0.8966, 0.0664, 0.6505], ["O", 0.6081, 0.426, 0.642], ["O", 0.3041, 0.0698, 0.396], ["P", 0.3324, 0.7595, 0.322], ["O", 0.0417, 0.1086, 0.5543], ["O", 0.0422, 0.5126, 0.7467], ["O", 0.3456, 0.4091, 0.8032], ["Mg", 0.2882, 0.3189, 0.8737], ["O", 0.4806, 0.0885, 0.6244], ["O", 0.1749, 0.4196, 0.8629], ["P", 0.8919, 0.266, 0.4744], ["O", 0.7019, 0.4705, 0.2833], ["O", 0.5566, 0.98, 0.6907], ["P", 0.2955, 0.6562, 0.6053], ["O", 0.1852, 0.8771, 0.2601], ["O", 0.1692, 0.7113, 0.3308], ["P", 0.594, 0.0263, 0.4794], ["O", 0.773, 0.5988, 0.7327], ["O", 0.907, 0.4587, 0.65], ["O", 0.0434, 0.8473, 0.3447], ["P", 0.0965, 0.7915, 0.3034], ["O", 0.341, 0.7369, 0.2615], ["Mg", 0.2343, 0.7934, 0.7522], ["O", 0.8427, 0.2074, 0.6817], ["O", 0.1504, 0.9253, 0.4715], ["Mg", 0.3633, 0.6949, 0.4861], ["P", 0.2058, 0.8432, 0.8557], ["O", 0.9013, 0.5472, 0.8179], ["Mg", 0.4389, 0.1337, 0.7926], ["O", 0.5417, 0.3257, 0.5505], ["Mg", 0.5136, 0.7735, 0.7076], ["O", 0.0628, 0.7162, 0.528], ["O", 0.9913, 0.2404, 0.435], ["O", 0.159, 0.3152, 0.7383], ["Mg", 0.1138, 0.9927, 0.8011], ["O", 0.9777, 0.3356, 0.5205], ["O", 0.4432, 0.7871, 0.5985], ["O", 0.2035, 0.7064, 0.8479], ["O", 0.5148, 0.448, 0.3459], ["O", 0.0615, 0.8016, 0.7417], ["Mg", 0.04, 0.2565, 0.8089], ["O", 0.0304, 0.3328, 0.6231], ["P", 0.1584, 0.131, 0.594], ["Mg", 0.4766, 0.0836, 0.37], ["O", 0.6341, 0.3, 0.9054], ["P", 0.6345, 0.419, 0.3415], ["O", 0.866, 0.0975, 0.773], ["O", 0.3759, 0.1838, 0.8761], ["O", 0.5432, 0.5372, 0.574], ["O", 0.2265, 0.7433, 0.4558], ["O", 0.5737, 0.0913, 0.4327], ["O", 0.7509, 0.9599, 0.5973], ["P", 0.8038, 0.6302, 0.2725], ["O", 0.2276, 0.0432, 0.5842], ["Mg", 0.8449, 0.9776, 0.5324], ["O", 0.1025, 0.1406, 0.8488], ["Mg", 0.4435, 0.4083, 0.5051], ["O", 0.7793, 0.7253, 0.306], ["P", 0.3, 0.32, 0.7542], ["O", 0.8557, 0.9272, 0.7056], ["O", 0.545, 0.8725, 0.4783], ["P", 0.9127, 0.4425, 0.7843], ["P", 0.8797, 0.3113, 0.6351], ["O", 0.5739, 0.3287, 0.8177], ["H", 0.3066, 0.7918, 0.2428], ["H", 0.251, 0.3865, 0.2438], ["H", 0.3022, 0.5465, 0.2535], ["H", 0.814, 0.7308, 0.1991], ["H", 0.0416, 0.084, 0.8764], ["H", 0.5348, 0.7045, 0.8817], ["H", 0.1207, 0.441, 0.8867], ["H", 0.3352, 0.0327, 0.8966]]}, "definitions": "The barrier for holes is the channel's valence edge less the insulator's, and that for electrons is the insulator's conduction edge less the channel's. By our own rule, the glass's valence edge passes over one filled level for every 20 anions, which in oxides usually puts it 0.2 to 0.7 eV under the highest, and with nitrogen can put it further. Its conduction edge passes over up to as many empty levels that are spread over fewer than ten atoms.", "run_times": ["r²SCAN and HSE06 on the channel in our DFT code, 2 runs (3 to 12 atoms): 22 to 28 s each on 16 vCPUs (AMD EPYC, Intel Xeon).", "melt, quench and vibrations of the glass with PET-MAD, 6 runs (117 atoms): 2,552 to 2,746 s each on 4 vCPUs (AMD EPYC).", "r²SCAN relaxation of the glass in our DFT code, 6 runs (117 atoms): 123 to 1,277 s each on 16 vCPUs (AMD EPYC, Intel Xeon).", "levels of the glass in our DFT code, once with HSE06 and twice with dielectric-dependent PBE0, 6 runs (117 atoms): 252 to 378 s each on 16 vCPUs (AMD EPYC, Intel Xeon).", "melt and quench of the film with PET-MAD, 16 runs (142 atoms): 2,325 to 3,486 s each on 4 vCPUs (AMD EPYC).", "relaxation of the sheet on the film with PET-MAD and D3, 16 runs (178 atoms): 477 to 823 s each on 4 vCPUs (AMD EPYC, Intel Xeon).", "r²SCAN+rVV10 relaxation of the stack in our DFT code, 16 runs (178 atoms): 69 to 253 s each on 16 vCPUs (AMD EPYC, Intel Xeon)."]}